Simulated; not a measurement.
{"formula": "Cr2GeC", "space_group": "R-3m", "property": "optical response and colour of a metal", "method": {"name": "r²SCAN", "program": "dft", "known_error": "In our tests on 21 metals, its reflectance near 633 nm missed the measured one by 4 percentage points in the median, but by 19 to 28 in copper, TiN and AuAl₂, and in an earlier test by 38 in VN."}, "notes": ["The spectrum is that of independent particles, without local fields or spin–orbit coupling. The free electrons' damping isn't calculated, but taken as 0.1 eV. The transitions between bands are smeared by 0.1 eV, and their lifetimes, which would smooth peaks and dips, are left out.", "A reflectance is a flat surface's at normal incidence, and the colour is that of its mirror reflection in daylight. They and ε are means over polarisations. The film is free-standing and has that mean ε, and the sunlight is AM1.5G. The sphere is far smaller than the wavelength, and a value for a range is a mean over photon energy. The dip is the lowest clear local minimum from 390 to 750 nm, and its place is only rough.", "These are the figures of the magnetic order that is given, and can change much with that order. The plasma energy and colour can be far off if the moments are false.", "The lowest plasmon is taken as the first energy at which ε₁ rises through zero with an ε₂ under 2, or under 5 if that zero is sharp. The strongest peak of energy loss can lie far higher. Over 8 eV ε₁ often grazes zero, so the plasmon can be many eV wide, and another zero could have counted. Its energy hasn't been tested against measurement.", "The remaining notes are on the crystal's structure and ground state.", "r²SCAN puts the magnetic metals Cr, Fe and Co too low in energy beside many of their compounds, so one that has been made can seem unstable, most of all where that element is among its competing phases.", "r²SCAN can give a metal moments that are too large, or that the real one lacks, and can choose the wrong order."], "caution": "The crystal's structure or ground state is in some doubt; see the notes after the results.", "structure": {"cell": {"a": 3.016, "c": 18.379}, "sites": [["Cr", "6c", 0, 0, 0.2227], ["Ge", "3a", 0, 0, 0], ["C", "3b", 0, 0, 0.5]], "relaxed_in": "r²SCAN", "starting_structure": "a calculated one from the Alexandria database"}, "values": {"unscreened_plasma_energy_of_free_electrons_eV": 3.26, "least_unscreened_plasma_energy_over_polarisations_eV": 1.14, "polarisation_of_plasmon_and_onset": "across c", "lowest_plasmon_eV": 15.42, "interband_onset_eV": null, "reflectance_percent": {"450 nm": 50, "550 nm": 52, "633 nm": 57, "650 nm": 58}, "permittivity_at_633_nm": {"ε1": 1.4, "ε2": 26}, "dip_in_reflectance": {"wavelength_nm": 530, "reflectance_percent": 50}, "interband_ε2": {"0.5 eV": 38, "0.75 eV": 28, "1 eV": 35, "1.25 eV": 30, "1.5 eV": 29, "2 eV": 26, "3 eV": 15, "5 eV": 11}, "colour_CIELAB": {"L*": 78, "a*": 3, "b*": 3, "C*": 4}, "sunlight_absorbed_by_an_opaque_piece_percent": 44, "daylight_through_a_10_nm_film_percent": 20, "width_of_hyperbolic_range_eV": 0.03, "absorption_of_a_small_sphere_in_water_um2_per_um3": {"400 to 700 nm": 13, "700 to 1350 nm": 3.7}, "mean_interband_ε2_from_800_to_2500_nm": 32}, "ground_state": {"method": "r²SCAN", "program": "dft", "energy_above_hull_meV_per_atom": 27, "magnetic_order": "antiferromagnetic"}, "notes_on_the_results": {"notes": ["The free electrons' plasma energy is 3.26 eV (3.9 across c and 1.1 along c). The plasmon is given for light polarised across c, where the crystal conducts best. That polarisation's ε₁ first rises through zero at 0.72 eV, but with an ε₂ of 30 that is too damped to count as a plasmon. The lowest zero that is sharp, or has little loss, is the plasmon at 15.42 eV.", "Up to 8 eV, the mean ε₂ of the transitions between bands has a local peak of 35 at 1.0 eV. For light polarised across c, the ε₂ of the transitions between bands is already over 1 at 0.3 eV, the lowest energy that is looked at, so no onset is given. A clear window, in which it stays under 1 just above the plasmon, is looked for only where the plasmon lies under 5 eV.", "At 633 nm, by axis, ε is −0.66 + 28i across c and 5.5 + 24i along c. Depending on the polarisation, it reflects 59% across c and 54% along c, a contrast of 6 points by the unrounded values.", "The absorption of a small sphere of it in water has no strong, clear peak between 0.5 and 5 eV, but rises to 49 μm² per μm³ by 5 eV. The sphere's plasmon needs ε₁ near −3.5 and a small ε₂.", "From 3.73 eV to 4.33 eV, ε₁ is negative for one polarisation and positive for another, and that is the widest of several such stretches. But to count as hyperbolic it has to be larger in size than ε₂ in both, and no such range is 0.05 eV wide. Within that stretch it comes nearest at 4.12 eV, where ε is −3.2 + 14i across c and 4.8 + 17i along c.", "The remaining notes are on the crystal's structure and ground state.", "The crystal's relaxation began in space group C2/m with 4 atoms in the primitive cell, and ended within 0.03 Å of the higher symmetry of space group R-3m.", "The crystal lies 27 meV per atom above another structure of this formula, one from the Materials Project in space group P6_3/mmc.", "Against the structure on which the magnetic orders were first compared, the lowest one's relaxation strains the crystal by up to 1.2% and shifts atoms by up to 0.05 Å."]}, "run_times": {"this_property": ["r²SCAN single point with independent-particle optics (8 atoms, 1,024 k-points, 52 empty bands, k·p interpolation between the k-points, spin-polarised): 20 min on 16 vCPUs (AMD EPYC)."]}}